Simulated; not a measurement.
{"formula": "CaCoC2", "space_group": "Cc", "property": "plasma frequency and Fermi velocity", "method": {"name": "r²SCAN", "program": "The DFT code and BoltzTraP2 26.3.1", "known_error": "In our tests on 28 metals, its plasma frequencies missed the measured ones by 13% in the median and were mostly too high, most of all in the magnets Fe and FeSn, at 1.7 and 2.6 times the measured."}, "notes": ["BoltzTraP2 interpolated the bands from 1514 irreducible k-points. The sums over the Fermi surface are at 300 K, without spin–orbit coupling. The plasma frequency is Drude's, unscreened. All electrons are taken to have one mean free path λ, which isn't calculated. Correlations that make electrons heavier are left out.", "These are the figures of the magnetic order that is given, and can change much with that order.", "The remaining notes are on the crystal's structure and ground state.", "r²SCAN puts the magnetic metals Cr, Fe and Co too low in energy beside many of their compounds, so one that has been made can seem unstable, most of all where that element is among its competing phases.", "r²SCAN can give a metal moments that are too large, or that the real one lacks, and can choose the wrong order."], "caution": "Some of these results are doubtful; see the notes after them.", "values": {"plasma_frequency_eV": 0.44, "rms_fermi_velocity_1e5_m_per_s": 1.32, "resistivity_times_mean_free_path_1e-16_ohm_m2": 361, "lowest_plasma_frequency_eV": 0.37, "highest_plasma_frequency_eV": 0.54, "resistivity_times_mean_free_path_along_best_axis_1e-16_ohm_m2": 253, "resistivity_times_mean_free_path_along_worst_axis_1e-16_ohm_m2": 484, "spin_polarisation_of_current_percent": -100}, "structure": {"cell": {"a": 5.354, "b": 5.253, "c": 7.259, "beta": 101.52}, "sites": [["Ca", "4a", 0, 0.0698, 0], ["Co", "4a", 0.0469, 0.4401, 0.6942], ["C", "4a", 0.3165, 0.1861, 0.7747], ["C", "4a", 0.462, 0.0778, 0.9284]], "relaxed_in": "r²SCAN", "starting_structure": "a calculated one from the Alexandria database"}, "ground_state": {"method": "r²SCAN", "program": "dft", "energy_above_hull_meV_per_atom": 62, "magnetic_order": "ferromagnetic"}, "notes_on_the_results": {"notes": ["The plasma frequency is 0.54 eV at 4° from c, 0.38 at 4° from the normal to the bc plane and 0.37 along b, with a root mean square of 0.44.", "The resistivity times λ is 253 × 10⁻¹⁶ Ω m² at 6° from c, 437 at 6° from the normal to the bc plane and 484 along b, with a harmonic mean of 361.", "The mean plasma frequency is 0.01 eV for the majority spin and 0.44 eV for the minority spin, which add in squares. In these sums the two spins have 0.00 and 0.05 states per eV and atom. With one relaxation time, the current's spin polarisation is 100%, in favour of the minority spin.", "In this method it has few carriers, whose number rests on a slight overlap of the bands, so these figures are only rough.", "The remaining notes are on the crystal's structure and ground state.", "Another structure of this formula, one from OQMD in space group Amm2, lies 5 meV per atom below the crystal."]}, "run_times": {"this_property": ["r²SCAN single point with band energies, 6 runs (8 atoms, 864 k-points, spin-polarised): from 39 s (bands at 199 k-points) to 81 s (bands at 757 k-points) on 16 vCPUs (Intel Xeon), summing to 6.3 min.", "BoltzTraP2, band interpolation and Boltzmann transport, 3 runs (8 atoms, 6 bands): from 3 s (199 irreducible k-points) to 9 s (1,514 irreducible k-points) on 4 vCPUs (AMD EPYC), summing to 16 s.", "Together these used 1.7 vCPU-hours."]}}